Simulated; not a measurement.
{"formula": "VRu3Si", "space_group": "Cmcm", "property": "electric field gradients and quadrupole couplings", "method": {"name": "r²SCAN", "program": "dft", "known_error": "In our tests on 74 crystals, 83 quadrupole couplings of various elements lay typically 10% from the measured ones, and within 25% four times in five, though small ones can be far off."}, "notes": ["The gradients are for atoms at rest. Vzz is the tensor's principal value of largest size. A coupling is the size of eQVzz/h, for the isotope's tabulated quadrupole moment Q (Stone, IAEA, INDC(NDS)-0833, 2021). A site's number counts its element's sites in the structure's order."], "caution": "Some of these results are doubtful; see the notes after them.", "structure": {"cell": {"a": 4.131, "b": 15.341, "c": 4.126}, "sites": [["V", "4c", 0, 0.1482, 0.25], ["Ru", "4c", 0, 0.5616, 0.25], ["Ru", "4c", 0, 0.7497, 0.25], ["Ru", "4c", 0, 0.9375, 0.25], ["Si", "4c", 0, 0.3463, 0.25]], "relaxed_in": "r²SCAN", "starting_structure": "a calculated one from the Alexandria database"}, "values": {"sites": {"V": {"Vzz_1e21_V_per_m2": -1.0, "asymmetry": 0.18, "Vzz_axis": "along b", "isotope": "51V", "quadrupole_coupling_size_MHz": 1.26, "highest_NQR_line_MHz": 0.27}, "Ru1": {"Vzz_1e21_V_per_m2": 2.43, "asymmetry": 0.04, "isotope": "101Ru", "quadrupole_coupling_size_MHz": 27.0, "highest_NQR_line_MHz": 8.11}, "Ru2": {"Vzz_1e21_V_per_m2": 2.47, "asymmetry": 0.36, "isotope": "101Ru", "quadrupole_coupling_size_MHz": 27.5, "highest_NQR_line_MHz": 8.04}, "Ru3": {"Vzz_1e21_V_per_m2": 3.61, "asymmetry": 0.38, "isotope": "101Ru", "quadrupole_coupling_size_MHz": 40.1, "highest_NQR_line_MHz": 11.7}, "Si": {"Vzz_1e21_V_per_m2": -0.11, "asymmetry": 0.1}}}, "ground_state": {"method": "r²SCAN", "program": "dft", "energy_above_hull_meV_per_atom": 62, "magnetic_order": "none"}, "notes_on_the_results": {"notes": ["By Löwdin's projections, V's d orbitals hold 3.76 electrons, and dxy + dx²−y² − (dxz + dyz)/2 − dz² is −0.07, with z along the axis of Vzz. These counts move charge from anions to cations, so they compare only between sites with like neighbours, and to about 0.03 electron. A positive imbalance makes Vzz more positive, but uneven p orbitals, which aren't counted, often outweigh it.", "At Ru1, Ru2, Ru3 and Si, a coarser mesh of k-points may change the gradient by up to a quarter, or by 0.04 × 10²¹ V/m² where it is small."]}, "run_times": {"this_property": ["r²SCAN single point with electric field gradients, 2 runs (10 atoms): 21 s (1,584 k-points) and 61 s (2,940 k-points) on 16 vCPUs (Intel Xeon).", "r²SCAN single point (10 atoms, 672 k-points): 91 s on 4 vCPUs (Intel Xeon).", "Together these used 28 vCPU-minutes."]}}